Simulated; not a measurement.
{"formula": "BaSr2SnSe4", "space_group": "Imma", "property": "orbital make-up of the electronic states", "method": {"name": "r²SCAN+rVV10, with Löwdin's projections of the states", "program": "our DFT code", "known_error": "In our tests on 61 crystals, our DFT code and VASP agreed within 0.05 eV on a centre and 1 point on a share nine times in ten, but another choice of orbitals often changes a share by 10 to 60% of itself, and typically moves a centre by 0.1 eV, or by 0.3 for an early metal's d and 0.7 for a metal's p."}, "notes": ["Our DFT code projects the states on free atoms' orbitals, made orthogonal by Löwdin's method, and our own script averages over energy, so counts and shares are approximate.", "A shell's centre is the mean energy of the middle 80% of its filled states, over all its element's atoms, and its marks are the means around their 10% and 90% points. Its count includes its share of the bonds, so a formally empty shell has one too.", "Energies are from the valence-band top, and states are counted down to −17 eV. A shell may have gaps between its marks, so its centre is a mean and needn't be a level. Weight in a distant band can pull a mark far out, and the centre too.", "The shares of the highest filled and the lowest empty state are means over any states that are degenerate with them. Those within 0.3 eV can differ, since a flatter band nearby can outweigh that state.", "The rest of the states lies in shells that aren't named, such as most elements' outer s, or in no orbital, as between the atoms. Most metals' empty p shells aren't projected on, so their neighbours' counts and shares take in part of that weight.", "The empty d shells of Ba and Sr are projected on for the shares, and not for the counts.", "The d shells of Ba and Sr are wide enough to take in part of the neighbours' states, so their weight in the filled states can be too high.", "These states are calculated without spin–orbit coupling, which would split Ba 5p, Se 4p and Sn 5p.", "The remaining notes are on the crystal's structure and ground state.", "The gap in r²SCAN+rVV10 is typically 20 to 30% too narrow, by our tests."], "structure": {"cell": {"a": 8.906, "b": 8.899, "c": 12.582}, "sites": [["Ba", "4a", 0, 0, 0], ["Sr", "4b", 0, 0, 0.5], ["Sr", "4c", 0.25, 0.25, 0.25], ["Sn", "4d", 0.25, 0.25, 0.75], ["Se", "8h", 0, 0.0034, 0.7452], ["Se", "8i", 0.2402, 0.25, 0.5017]], "relaxed_in": "r²SCAN+rVV10", "starting_structure": "a calculated one from the Alexandria database"}, "values": {"filled_shells": {"Ba 5p": {"electrons_per_atom": 6.0, "centre_eV": -12.21, "lower_mark_eV": -12.8, "upper_mark_eV": -11.1}, "Sn 5s": {"electrons_per_atom": 1.9, "centre_eV": -5.26, "lower_mark_eV": -7.0, "upper_mark_eV": -0.2}, "Sn 5p": {"electrons_per_atom": 1.6, "centre_eV": null, "lower_mark_eV": null, "upper_mark_eV": -1.8}, "Se 4p": {"electrons_per_atom": 5.2, "centre_eV": -1.61, "lower_mark_eV": -2.9, "upper_mark_eV": -0.7}}, "shares_within_0.3_eV_of_the_valence_band_top_percent": {"Se 4p": 61, "Sn 5s": 23, "Sr 4d": 10, "Ba 5d": 3, "the rest": 3}, "shares_within_0.3_eV_of_the_conduction_band_bottom_percent": {"Sn 5p": 37, "Sr 4d": 21, "Ba 5d": 14, "Se 4p": 8, "the rest": 20}, "shares_of_the_highest_filled_state_percent": {"Se 4p": 65, "Sn 5s": 24, "Ba 5d": 4, "Sr 4d": 4, "the rest": 3}, "shares_of_the_lowest_empty_state_percent": {"Sn 5p": 55, "Sr 4d": 6, "Se 4p": 6, "the rest": 33}}, "ground_state": {"method": "r²SCAN+rVV10", "program": "our DFT code", "energy_above_hull_meV_per_atom": 69, "magnetic_order": "none"}, "notes_on_the_results": {"notes": ["Part of Sn 5p lies far down, among the s bands, which pull its lower mark down to −10.0 eV, and can pull its centre too, which comes out at −3.08 eV, so neither is given as a value.", "The highest energy at which Ba 5p holds most of the states is −12.05 eV, with no empty range between that and the next filled states."]}, "run_times": {"this_property": ["Our DFT code, r²SCAN+rVV10 single point with density of states, 2 runs (16 atoms, 4×4×4 k-mesh, 9×9×9 k-mesh for the density of states): 62 to 64 s each on 16 vCPUs (AMD EPYC).", "Of these, the runs added for the analysis of the shells (methods run: r²SCAN+rVV10) used 17 vCPU-minutes.", "Of these, the runs added for the analysis of the band edges (methods run: r²SCAN+rVV10) used 17 vCPU-minutes.", "A calculation may also rest on runs that weren't added for it."]}}